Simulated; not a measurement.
{"formula": "C15H11NO2S", "space_group": "P-1", "property": "orbital make-up of the electronic states", "method": {"name": "r²SCAN+rVV10, with Löwdin's projections of the states", "program": "our DFT code", "known_error": "In our tests on 61 crystals, our DFT code and VASP agreed within 0.05 eV on a centre and 1 point on a share nine times in ten, but another choice of orbitals often changes a share by 10 to 60% of itself, and typically moves a centre by 0.1 eV, or by 0.3 for an early metal's d and 0.7 for a metal's p."}, "notes": ["Our DFT code projects the states on free atoms' orbitals, made orthogonal by Löwdin's method, and our own script averages over energy, so counts and shares are approximate.", "A shell's centre is the mean energy of the middle 80% of its filled states, over all its element's atoms, and its marks are the means around their 10% and 90% points. Its count includes its share of the bonds, so a formally empty shell has one too.", "Energies are from the valence-band top, and states are counted down to −12 eV. A shell may have gaps between its marks, so its centre is a mean and needn't be a level. Weight in a distant band can pull a mark far out, and the centre too.", "The shares of the highest filled and the lowest empty state are means over any states that are degenerate with them. Those within 0.3 eV can differ, since a flatter band nearby can outweigh that state.", "The rest of the states lies in shells that aren't named, such as most elements' outer s, or in no orbital, as between the atoms.", "The remaining notes are on the crystal's structure and ground state.", "In a crystal of molecules, the gap in r²SCAN+rVV10 was typically 35 to 45% narrower than by G₀W₀ in our tests."], "caution": "Some of these results are doubtful; see the notes after them.", "values": {"filled_shells": {"C 2p": {"electrons_per_atom": 2.8, "centre_eV": -4.6, "lower_mark_eV": -9.3, "upper_mark_eV": -0.9}, "H 1s": {"electrons_per_atom": 0.7, "centre_eV": -5.28, "lower_mark_eV": -9.9, "upper_mark_eV": -2.7}, "O 2p": {"electrons_per_atom": 4.6, "centre_eV": -3.47, "lower_mark_eV": -6.6, "upper_mark_eV": -0.9}, "N 2p": {"electrons_per_atom": 3.6, "centre_eV": -5.59, "lower_mark_eV": -11.0, "upper_mark_eV": -0.9}, "S 3p": {"electrons_per_atom": 3.8, "centre_eV": -2.28, "lower_mark_eV": -7.2, "upper_mark_eV": -0.1}}, "shares_within_0.3_eV_of_the_valence_band_top_percent": {"S 3p": 54, "C 2p": 38, "O 2p": 2, "H 1s": 2, "N 2p": 1, "the rest": 3}, "shares_within_0.3_eV_of_the_conduction_band_bottom_percent": {"C 2p": 71, "O 2p": 26, "the rest": 3}, "shares_of_the_highest_filled_state_percent": {"C 2p": 61, "S 3p": 31, "H 1s": 3, "N 2p": 1, "O 2p": 1, "the rest": 2}, "shares_of_the_lowest_empty_state_percent": {"C 2p": 73, "O 2p": 24, "the rest": 3}}, "structure": {"cell": {"a": 6.931, "b": 8.091, "c": 11.463, "alpha": 103.42, "beta": 100.42, "gamma": 99.89}, "sites": [["C", "2i", 0.0584, 0.2834, 0.4919], ["C", "2i", 0.0773, 0.0847, 0.2631], ["C", "2i", 0.0911, 0.9528, 0.6897], ["C", "2i", 0.1035, 0.8544, 0.5749], ["C", "2i", 0.1402, 0.5975, 0.8412], ["C", "2i", 0.1427, 0.4389, 0.8695], ["C", "2i", 0.2266, 0.3241, 0.4456], ["C", "2i", 0.2359, 0.2251, 0.3304], ["C", "2i", 0.2271, 0.7559, 0.9299], ["C", "2i", 0.2348, 0.4462, 0.9887], ["C", "2i", 0.2643, 0.3032, 0.0452], ["C", "2i", 0.2836, 0.8971, 0.5236], ["C", "2i", 0.3186, 0.762, 0.0502], ["C", "2i", 0.3205, 0.6045, 0.0773], ["C", "2i", 0.4058, 0.5686, 0.1946], ["H", "2i", 0.0527, 0.361, 0.5817], ["H", "2i", 0.0834, 0.0088, 0.1731], ["H", "2i", 0.0706, 0.5995, 0.7489], ["H", "2i", 0.076, 0.3151, 0.8012], ["H", "2i", 0.2161, 0.06, 0.7429], ["H", "2i", 0.223, 0.8766, 0.9056], ["H", "2i", 0.2453, 0.9529, 0.4465], ["H", "2i", 0.3499, 0.4315, 0.4996], ["H", "2i", 0.3379, 0.7808, 0.4877], ["H", "2i", 0.4053, 0.993, 0.5926], ["H", "2i", 0.3855, 0.8859, 0.1186], ["O", "2i", 0.2126, 0.1477, 0.9995], ["O", "2i", 0.4897, 0.67, 0.2932], ["N", "2i", 0.3689, 0.3846, 0.1687], ["S", "2i", 0.4515, 0.2745, 0.2709]], "relaxed_in": "r²SCAN+rVV10", "starting_structure": "a measured one from the Crystallography Open Database"}, "ground_state": {"method": "r²SCAN+rVV10", "program": "our DFT code", "energy_above_hull_meV_per_atom": 209, "magnetic_order": "none"}, "notes_on_the_results": {"notes": ["What a shell has below the lowest energy that is counted, as in the 2s bands of N, O and F, is left out, so its count can be short. That limit may run through a band here, so the marks and centres of N 2p may depend on it.", "The remaining notes are on the crystal's structure and ground state.", "Its volume ends 7% smaller than in the measured structure from which it began. The calculation leaves out thermal and zero-point expansion."]}, "run_times": {"this_property": ["Our DFT code, r²SCAN+rVV10 single point with density of states (60 atoms, 48 k-points, 360-point k-mesh for the density of states): 85 s on 16 vCPUs (AMD EPYC)."]}}